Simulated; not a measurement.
{"formula": "Sc3IrGe3", "space_group": "Cmcm", "property": "relaxed structure and formation energy", "method": {"name": "r²SCAN", "program": "dft", "known_error": "On alloys and other crystals with few anions or none in our tests, it missed measured formation enthalpies by 0.05 eV per atom and volumes by 1.5% on average. Its competing phases and elements may have used any of our builds. Put on one zero, their energies agreed within 0.13 meV per atom in nine of ten, but about one magnetic run in fifty ended in another state."}, "notes": ["A learned potential took the relaxation's first steps, and DFT finished it. No distortion of lower symmetry was looked for, except any that an order of spins or orbitals brings, so the crystal may be unstable against one.", "The values with spin–orbit coupling rest on a further run, with no atom moved. All the others leave it out.", "The hull is built from a list of measured and predicted phases of these elements, in the same method. Most of those were relaxed by a learned potential and then loosely by DFT, which in a few left the potential's cell as it was.", "In our tests the cohesive energies of 22 transition metals missed by 0.4 eV per atom on average, and a compound carries its elements' errors in proportion.", "The states at the Fermi level are averaged over about 0.1 eV.", "A label such as Sc1 counts that element's sites, in the structure's order.", "The formation energy is relative to hcp Sc (ferromagnetic in r²SCAN, unlike the real metal; the moments lower that metal by about 40 meV per Sc atom), fcc Ir and diamond Ge."], "structure": {"cell": {"a": 3.973, "b": 9.897, "c": 12.838}, "sites": [["Sc", "4c", 0, 0.0127, 0.25], ["Sc", "8f", 0, 0.2959, 0.0988], ["Ir", "4a", 0, 0, 0], ["Ge", "4c", 0, 0.7404, 0.25], ["Ge", "8f", 0, 0.4208, 0.5995]], "relaxed_in": "r²SCAN", "before_relaxation": {"source": "a calculated one from the Alexandria database", "space_group": "Cmcm", "cell": {"a": 3.989, "b": 9.944, "c": 12.931}, "sites": [["Sc", "4c", 0, 0.0158, 0.25], ["Sc", "8f", 0, 0.2974, 0.0985], ["Ir", "4a", 0, 0, 0], ["Ge", "4c", 0, 0.7449, 0.25], ["Ge", "8f", 0, 0.419, 0.5998]]}}, "values": {"formation_energy_eV_per_atom": -0.876, "energy_above_hull_meV_per_atom": 79, "cohesive_energy_eV_per_atom": 5.28, "band_gap_eV": 0.0, "states_at_fermi_level_per_eV_per_atom": 0.66, "unenhanced_sommerfeld_coefficient_mJ_per_K2_per_mol_of_atoms": 1.56, "density_g_per_cm3": 7.17, "volume_Å3_per_atom": 18.03, "magnetic_order": "none", "formation_energy_with_spin_orbit_eV_per_atom": -0.875, "band_gap_with_spin_orbit_eV": 0.0, "states_at_fermi_level_with_spin_orbit_per_eV_per_atom": 0.64, "dimensions_of_bonding": 3, "is_polar": false, "nearest_neighbours_Å": {"Ir–Ge": 2.49, "Ge–Ge": 2.51, "Sc–Ge": 2.7}, "neighbours": {"Sc1": "7 Ge (1 at 2.70, 4 at 2.85 and 2 at 3.00 Å), 2 Ir at 3.21 Å and 6 Sc (2 at 3.41 and 4 at 3.51 Å)", "Sc2": "6 Ge (1 at 2.80, 3 at 2.83 and 2 at 2.92 Å), 3 Ir (2 at 3.10 and 1 at 3.19 Å) and 5 Sc (2 at 3.35, 1 at 3.41 and 2 at 3.51 Å)", "Ir": "4 Ge at 2.49 Å and 8 Sc (4 at 3.10, 2 at 3.19 and 2 at 3.21 Å) [distorted icosahedron]", "Ge1": "2 Ge at 2.51 Å and 7 Sc (1 at 2.70, 4 at 2.83 and 2 at 3.00 Å)", "Ge2": "2 Ir at 2.49 Å, 1 Ge at 2.51 Å and 6 Sc at 2.80 to 2.92 Å"}, "shortest_distances_of_other_pairs_Å": {"Ir–Ir": 3.97}, "lowest_mixture_of_other_formulas": [{"formula": "ScGe", "space_group": "Cmcm", "share_of_atoms": 0.571, "formation_energy_eV_per_atom": -0.895, "structure_is_from": "the Materials Project"}, {"formula": "ScIrGe", "space_group": "Pnma", "share_of_atoms": 0.429, "formation_energy_eV_per_atom": -1.035, "structure_is_from": "the Materials Project"}], "energy_above_that_mixture_meV_per_atom": 79}, "notes_on_the_results": {"notes": ["Another structure of this formula, one built by analogy with a form of Sc₃IrSi₃, in space group Pnma, lies 59 meV per atom below the crystal. That structure has a formation energy of −0.934 eV per atom and 18.0 Å³ per atom, and is listed with 28 atoms in its primitive cell. On its own mesh of k-points, that structure's gap is zero in r²SCAN.", "No lower state came from starting with parallel or opposed spins."]}, "run_times": {"relaxation_and_ground_state": ["The learned potential PET-MAD, first guess at the structure, which DFT may not use (14 atoms): 7 s on 4 vCPUs (AMD EPYC).", "r²SCAN single point, 2 runs (14 atoms): 17 s (180 k-points, light settings) and 34 s (40 k-points, spin-polarised) on 4 vCPUs (Intel Xeon).", "r²SCAN single point, 9 runs: from 6 s (14 atoms, 180 k-points, spin-polarised, light settings) to 30 s (28 atoms, 90 k-points, spin-polarised, light settings) on 16 vCPUs, summing to 3.0 min.", "r²SCAN relaxation (14 atoms, 160 k-points, 6 steps): 19 s on 16 vCPUs (Intel Xeon).", "r²SCAN single point with band energies (14 atoms, 160 k-points, bands at 198 k-points): 10 s on 16 vCPUs (AMD EPYC).", "r²SCAN single point with density of states (14 atoms, 96 k-points, 768-point k-mesh for the density of states): 17 s on 16 vCPUs (Intel Xeon).", "r²SCAN+SOC single point with density of states (14 atoms, 96 k-points, 768-point k-mesh for the density of states): 71 s on 16 vCPUs (Intel Xeon).", "Together these used 83 vCPU-minutes."]}}